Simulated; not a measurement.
{"formula": "C30H34Co2N4O8", "space_group": "P-1", "property": "electric field gradients and quadrupole couplings", "method": {"name": "r²SCAN+rVV10", "program": "dft", "known_error": "In our tests on 74 crystals, none a known magnet or with a U, 83 quadrupole couplings lay typically 10% from the measured ones, but small ones can be far off, and in four salts with nearly degenerate d orbitals Fe's Mössbauer splittings were mostly 1.6 to 3 times too large."}, "notes": ["The gradients are for atoms at rest. Vzz is the tensor's principal value of largest size. A coupling is the size of eQVzz/h, for the isotope's tabulated quadrupole moment Q (Stone, IAEA, INDC(NDS)-0833, 2021). A site's number counts its element's sites in the structure's order.", "The gradients are those of the magnetic state, whose order, uneven filling of the orbitals or slight distortion can give a site a gradient or an asymmetry that the structure's symmetry forbids. Where it makes a site's atoms differ, the largest is given. An NQR line leaves out the hyperfine field of that order, which would split it.", "Our tests had no ²H, and no ¹⁴N in a molecule. Where water or a CH₃, NH₃ or NH₄ group turns, a measured coupling is an average, and can be far smaller.", "The remaining notes are on the crystal's structure and ground state.", "Without a U, the gap in r²SCAN+rVV10 of a compound with moments on an open d shell can be several times too narrow.", "r²SCAN+rVV10 can choose the wrong magnetic order, or give one to a crystal that really has none."], "caution": "Some of these results are doubtful; see the notes after them.", "values": {"sites": {"N1": {"Vzz_1e21_V_per_m2": -10.3, "asymmetry": 0.2, "isotope": "14N", "quadrupole_coupling_size_MHz": 5.08, "highest_NQR_line_MHz": 4.06}, "N2": {"Vzz_1e21_V_per_m2": -7.06, "asymmetry": 0.25, "isotope": "14N", "quadrupole_coupling_size_MHz": 3.49, "highest_NQR_line_MHz": 2.83}, "H1": {"Vzz_1e21_V_per_m2": 2.75, "asymmetry": 0.02, "isotope": "2H", "quadrupole_coupling_size_MHz": 0.19, "highest_NQR_line_MHz": 0.143}, "H2": {"Vzz_1e21_V_per_m2": 2.7, "asymmetry": 0.05, "isotope": "2H", "quadrupole_coupling_size_MHz": 0.187, "highest_NQR_line_MHz": 0.142}, "H3": {"Vzz_1e21_V_per_m2": 2.83, "asymmetry": 0.1, "isotope": "2H", "quadrupole_coupling_size_MHz": 0.196, "highest_NQR_line_MHz": 0.152}, "H4": {"Vzz_1e21_V_per_m2": 2.89, "asymmetry": 0.08, "isotope": "2H", "quadrupole_coupling_size_MHz": 0.2, "highest_NQR_line_MHz": 0.154}, "H5": {"Vzz_1e21_V_per_m2": 2.73, "asymmetry": 0.02, "isotope": "2H", "quadrupole_coupling_size_MHz": 0.189, "highest_NQR_line_MHz": 0.143}, "H6": {"Vzz_1e21_V_per_m2": 2.72, "asymmetry": 0.03, "isotope": "2H", "quadrupole_coupling_size_MHz": 0.188, "highest_NQR_line_MHz": 0.143}, "H7": {"Vzz_1e21_V_per_m2": 2.77, "asymmetry": 0.04, "isotope": "2H", "quadrupole_coupling_size_MHz": 0.192, "highest_NQR_line_MHz": 0.146}, "H8": {"Vzz_1e21_V_per_m2": 2.86, "asymmetry": 0.05, "isotope": "2H", "quadrupole_coupling_size_MHz": 0.198, "highest_NQR_line_MHz": 0.151}, "H9": {"Vzz_1e21_V_per_m2": 2.69, "asymmetry": 0.02, "isotope": "2H", "quadrupole_coupling_size_MHz": 0.186, "highest_NQR_line_MHz": 0.14}, "H10": {"Vzz_1e21_V_per_m2": 3.54, "asymmetry": 0.21, "isotope": "2H", "quadrupole_coupling_size_MHz": 0.245, "highest_NQR_line_MHz": 0.196}, "H11": {"Vzz_1e21_V_per_m2": 2.76, "asymmetry": 0.04, "isotope": "2H", "quadrupole_coupling_size_MHz": 0.191, "highest_NQR_line_MHz": 0.145}, "H12": {"Vzz_1e21_V_per_m2": 2.61, "asymmetry": 0.06, "isotope": "2H", "quadrupole_coupling_size_MHz": 0.181, "highest_NQR_line_MHz": 0.138}, "H13": {"Vzz_1e21_V_per_m2": 2.64, "asymmetry": 0.03, "isotope": "2H", "quadrupole_coupling_size_MHz": 0.182, "highest_NQR_line_MHz": 0.138}, "H14": {"Vzz_1e21_V_per_m2": 2.88, "asymmetry": 0.1, "isotope": "2H", "quadrupole_coupling_size_MHz": 0.199, "highest_NQR_line_MHz": 0.154}, "H15": {"Vzz_1e21_V_per_m2": 2.82, "asymmetry": 0.06, "isotope": "2H", "quadrupole_coupling_size_MHz": 0.195, "highest_NQR_line_MHz": 0.149}, "H16": {"Vzz_1e21_V_per_m2": 2.72, "asymmetry": 0.06, "isotope": "2H", "quadrupole_coupling_size_MHz": 0.188, "highest_NQR_line_MHz": 0.144}, "H17": {"Vzz_1e21_V_per_m2": 2.8, "asymmetry": 0.07, "isotope": "2H", "quadrupole_coupling_size_MHz": 0.194, "highest_NQR_line_MHz": 0.149}, "Co": {"Vzz_1e21_V_per_m2": -10.7, "asymmetry": 0.64, "Vzz_axis": "at 86° to its shortest bond (to O)", "isotope": "59Co", "quadrupole_coupling_size_MHz": 108, "highest_NQR_line_MHz": 22.2}, "C1": {"Vzz_1e21_V_per_m2": -0.58, "asymmetry": 0.79}, "C2": {"Vzz_1e21_V_per_m2": 2.31, "asymmetry": 0.29}, "C3": {"Vzz_1e21_V_per_m2": -2.62, "asymmetry": 0.89}, "C4": {"Vzz_1e21_V_per_m2": -1.62, "asymmetry": 0.86}, "C5": {"Vzz_1e21_V_per_m2": -0.6, "asymmetry": 0.77}, "C6": {"Vzz_1e21_V_per_m2": 3.15, "asymmetry": 0.09}, "C7": {"Vzz_1e21_V_per_m2": 0.48, "asymmetry": 0.27}, "C8": {"Vzz_1e21_V_per_m2": -2.22, "asymmetry": 0.71}, "C9": {"Vzz_1e21_V_per_m2": 0.83, "asymmetry": 0.59}, "C10": {"Vzz_1e21_V_per_m2": 3.9, "asymmetry": 0.5}, "C11": {"Vzz_1e21_V_per_m2": 2.67, "asymmetry": 0.39}, "C12": {"Vzz_1e21_V_per_m2": 3.86, "asymmetry": 0.58}, "C13": {"Vzz_1e21_V_per_m2": 2.77, "asymmetry": 0.38}, "C14": {"Vzz_1e21_V_per_m2": 2.82, "asymmetry": 0.1}, "C15": {"Vzz_1e21_V_per_m2": 2.91, "asymmetry": 0.04}, "O1": {"Vzz_1e21_V_per_m2": -12.3, "asymmetry": 0.61, "isotope": "17O", "quadrupole_coupling_size_MHz": 7.61, "highest_NQR_line_MHz": 2.15}, "O2": {"Vzz_1e21_V_per_m2": -10.6, "asymmetry": 0.95, "isotope": "17O", "quadrupole_coupling_size_MHz": 6.56, "highest_NQR_line_MHz": 1.75}, "O3": {"Vzz_1e21_V_per_m2": -9.76, "asymmetry": 0.98, "isotope": "17O", "quadrupole_coupling_size_MHz": 6.04, "highest_NQR_line_MHz": 1.6}, "O4": {"Vzz_1e21_V_per_m2": -10.5, "asymmetry": 0.87, "isotope": "17O", "quadrupole_coupling_size_MHz": 6.52, "highest_NQR_line_MHz": 1.76}}}, "structure": {"cell": {"a": 8.343, "b": 8.37, "c": 10.159, "alpha": 85, "beta": 79, "gamma": 82.57}, "sites": [["N", "2i", 0.2024, 0.3648, 0.1154], ["N", "2i", 0.2374, 0.6351, 0.7624], ["H", "2i", 0.0346, 0.845, 0.4899], ["H", "2i", 0.0557, 0.3175, 0.5501], ["H", "2i", 0.0575, 0.5299, 0.6999], ["H", "2i", 0.0951, 0.1724, 0.9616], ["H", "2i", 0.0864, -0.0279, 0.6766], ["H", "2i", 0.1161, 0.6913, 0.2183], ["H", "2i", 0.1479, 0.134, 0.7463], ["H", "2i", 0.1969, 0.8787, 0.0135], ["H", "2i", 0.2033, 0.8557, 0.2554], ["H", "2i", 0.2306, 0.4369, 0.1805], ["H", "2i", 0.2847, 0.0316, 0.4608], ["H", "2i", 0.2779, 0.3537, 0.9072], ["H", "2i", 0.382, -0.0136, 0.6], ["H", "2i", 0.4055, 0.7486, 0.8334], ["H", "2i", 0.3625, 0.1119, 0.2158], ["H", "2i", 0.4214, 0.4079, -0.0052], ["H", "2i", 0.4796, 0.1612, 0.7871], ["Co", "2i", 0.4301, 0.5371, 0.6257], ["C", "2i", -0.0019, 0.7925, 0.4068], ["C", "2i", 0.002, 0.228, 0.0388], ["C", "2i", 0.0455, 0.3291, 0.1268], ["C", "2i", 0.0817, 0.6069, 0.7729], ["C", "2i", 0.1297, 0.0911, 0.6521], ["C", "2i", 0.1602, 0.8009, 0.9475], ["C", "2i", 0.1487, 0.7471, 0.3016], ["C", "2i", 0.2776, 0.7297, 0.8479], ["C", "2i", 0.2945, 0.0753, 0.5571], ["C", "2i", 0.284, 0.6385, 0.3547], ["C", "2i", 0.3278, 0.326, 0], ["C", "2i", 0.3691, 0.2328, 0.5308], ["C", "2i", 0.4109, 0.1544, 0.0014], ["C", "2i", 0.4213, 0.062, 0.121], ["C", "2i", 0.4895, 0.0902, 0.8804], ["O", "2i", 0.2861, 0.6339, 0.4781], ["O", "2i", 0.3423, 0.3271, 0.6256], ["O", "2i", 0.392, 0.5598, 0.2703], ["O", "2i", 0.456, 0.2618, 0.4174]], "relaxed_in": "r²SCAN+rVV10", "starting_structure": "a measured one from the Crystallography Open Database"}, "ground_state": {"method": "r²SCAN+rVV10", "program": "dft", "energy_above_hull_meV_per_atom": 143, "magnetic_order": "ferromagnetic", "kind_of_order_is_decided_in_this_method": false}, "notes_on_the_results": {"notes": ["By Löwdin's projections, Co's d orbitals hold 7.26 electrons, and dxy + dx²−y² − (dxz + dyz)/2 − dz² is −0.41, with z along the axis of Vzz. These counts move charge from anions to cations, so they compare only between sites with like neighbours, and to about 0.03 electron. A positive imbalance makes Vzz more positive, but uneven p orbitals, which aren't counted, often outweigh it.", "Where the asymmetry is near 1, Vzz's sign and axis say little.", "The remaining notes are on the crystal's structure and ground state.", "The magnetic order is undecided, since the lowest states are too close to rank with confidence."]}, "run_times": {"this_property": ["r²SCAN+rVV10 single point with electric field gradients (78 atoms, 72 k-points, spin-polarised): 3.3 min on 16 vCPUs (AMD EPYC).", "r²SCAN+rVV10 single point (78 atoms, 72 k-points, spin-polarised): 3.3 min on 16 vCPUs (AMD EPYC).", "Together these used 1.8 vCPU-hours."]}}